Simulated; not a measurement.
{"step": "AlCl2F* → AlClF* + Cl*", "face": "Ni₂Al₃(10-11)", "about": "Part of a network of reactions for the thermal atomic layer deposition of Ni2Al3 on itself. The slab was cut from the crystal at rev-vdW-DF2's lattice (a = 4.023, c = 4.895 Å), and is 8.5 Å thick, with its lowest 56% of atoms held and Al outermost. In rev-vdW-DF2 it had the lowest surface energy of 27 endings of 9 low-index faces that aren't polar, each in its smallest cell, at chemical potentials midway between those of the film's equilibria with its two neighbouring solids. In rev-vdW-DF2's tests of this slab with Cl, CO and an adatom, a finer k-mesh than the energies' moved an energy of adsorption by up to 0.01 eV (0.9%), a wider cell (where the site was the same) by 0.01 eV (0.9%), and more held layers by 0.04 eV (2.9%), where the percentages are of those energies' mean size.", "method": "Plane-wave PAW DFT in our DFT code. rev-vdW-DF2 made the structures and vibrations, from starts that learned potentials proposed, and r²SCAN+rVV10, optB88-vdW and RPBE are single points on those structures. optB88-vdW is close kin to rev-vdW-DF2, so their agreement shows little, and RPBE has no dispersion, so it binds large fragments too weakly. A star marks what is adsorbed. Each fragment is alone in its cell on a clean face, where a film that grows is crowded and rough. Energies are electronic, with no zero-point energy unless they say so. The slab is Al60Ni30, with its lowest 50 atoms held, in a cell of 1.21 nm² by 25 Å, with a dipole correction. Its k-mesh is 2×2 shifted for structures and 3×3 for energies, which are extrapolated from a Gaussian smearing of 0.2 eV. Each energy had a search for lower electronic states. rev-vdW-DF2's also tested for a magnet, and the other methods have spin only where it found one. Wavenumbers are with the slab held still, so by the reduced mass the stretch of a bond to one of its atoms is too low, by up to about half where that atom is much the lighter. Reactants and products are each at their lowest found, and apart, from runs that aren't among those timed here. Free molecules and solids were relaxed in rev-vdW-DF2 too, in cells and meshes of their own, and each method has one cutoff for them and the slab. Atoms count as bonded within 1.22 times the sum of their covalent radii plus 0.1 Å, and hollows of different stacking aren't told apart.", "search": "The learned potential PET-MAD began 18 scans and 40 guesses with the bonds half made, and refined the lowest, which it also tried at 24 other places. Another learned potential climbed from 32 copies of the lowest tops. DFT tried 4 of the lowest paths, and a lower one may exist. Moves between sites and conformers are taken to be faster than the step. One calculator jumped between all these structures, which is the likely cause of any warning on its trajectory's energy.", "known_errors": ["Against 15 barriers of small molecules on Ru, Rh, Ir and NiAl, derived from measurements (three are those of functionals that match molecular beams, one of them RPBE), the mean absolute error was 0.41 eV (46% of the mean size) in rev-vdW-DF2, 0.50 (55%) in r²SCAN+rVV10, 0.35 (39%) in optB88-vdW and 0.16 (18%) in RPBE. On average rev-vdW-DF2 put the 7 from the gas 0.56 eV (77%) too low, the 5 splittings on the surface 0.29 eV (31%) too low and the 3 recombinations 0.28 eV (22%) too high. In rev-vdW-DF2, 29 differences between them of over 0.2 eV (0.87 on average) were 58% off, and 86% had the right sign. So rev-vdW-DF2 missed our pass mark (0.2 eV and 25%, with differences under 50% off and 85% right in sign). RPBE met it. Trends between faces are barely tested. No measured case had a halogen, a precursor or a large ligand, or was on Mo or a silicide.", "In all 26 whole reactions that were checked against tabulated enthalpies (of metal halides, carbonyls and RuO₄), all four methods put the way from the gaseous precursor to the film too far uphill, by a mean 1.6 to 1.9 eV a molecule (47% to 57% of the mean size). Their spread doesn't show this error, and how it's shared among the steps is unknown.", "A random 162 steps were searched again on PET-MAD alone, about three times as hard and from another seed. In rev-vdW-DF2 its top was over 0.1 eV lower (about 14% of a typical barrier) in 24, and that much higher in 11. Only 10 of the lower ones were converged saddles that lead to the products, and those were at most 0.5 eV lower.", "As a test of the program alone, VASP made r²SCAN+rVV10 single points on the same structures for 1099 steps of smaller fragments without spin. Its barriers differed from our DFT code's by a mean 0.004 eV (0.6% of their mean size), and by at most 0.03."], "outcome": "The top is a saddle that was converged on DFT's forces, with a negative curvature along its mode. DFT relaxations from its two sides gave the structures before and after it. Those could stop at 0.05 eV/Å, so either may be a shelf and no true minimum.", "top_above_the_reactants_eV": {"rev-vdW-DF2": 0.47, "r²SCAN+rVV10": 0.5, "optB88-vdW": 0.49, "RPBE": 0.45, "range": "0.05 eV, 10% of their mean size (0.03 eV without RPBE)"}, "top_above_the_free_molecule_eV": {"rev-vdW-DF2": -2.1, "r²SCAN+rVV10": -2.24, "optB88-vdW": -2.18, "RPBE": -1.47, "range": "0.77 eV, 39% of their mean size (0.14 eV without RPBE)", "signs": "agree"}, "reaction_energy_eV": {"rev-vdW-DF2": 0.13, "r²SCAN+rVV10": 0.19, "optB88-vdW": 0.16, "RPBE": 0.04, "range": "0.15 eV, 115% of their mean size (0.06 eV without RPBE)", "signs": "agree"}, "rates": {"about": "By transition-state theory, at kT/h over the highest in free energy of the top and the two sides, with no tunnelling, diffusion or count of equivalent paths. Where two fragments meet, a constant is per site, and is to be multiplied by both coverages. The adsorbate's atoms vibrate harmonically on a rigid slab, with imaginary modes and those under 50 cm⁻¹ raised to that, which understates the entropy of what is loosely bound.", "°C": [200, 300, 400], "forward": {"rev-vdW-DF2_zero_point_change_to_the_top_eV": -0.02, "rev-vdW-DF2_prefactor_over_the_top_at_300_°C_per_s": "8.7e+12", "log10_rate_constant_per_s": {"rev-vdW-DF2": [8.0, 8.9, 9.5], "r²SCAN+rVV10": [7.7, 8.6, 9.3], "optB88-vdW": [7.8, 8.7, 9.4], "RPBE": [8.3, 9.1, 9.7], "range": [0.6, 0.5, 0.4], "range_without_RPBE": [0.3, 0.3, 0.2]}}, "backward": {"rev-vdW-DF2_zero_point_change_to_the_top_eV": 0.0, "rev-vdW-DF2_prefactor_over_the_top_at_300_°C_per_s": "4.0e+12", "log10_rate_constant_per_s": {"rev-vdW-DF2": [9.0, 9.6, 10.1], "r²SCAN+rVV10": [9.3, 9.9, 10.3], "optB88-vdW": [9.1, 9.7, 10.2], "RPBE": [8.3, 9.0, 9.6], "range": [1.0, 0.9, 0.7], "range_without_RPBE": [0.3, 0.3, 0.2]}}, "from_the_gas": {"about": "Of an ideal gas that is trapped at every collision, and then either leaves or takes this step, on 15 sites a nm².", "collisions_per_site_and_s_at_10_Pa": [7500.0, 6800.0, 6300.0], "log10_chance_per_collision": {"rev-vdW-DF2": [0.0, 0.0, 0.0], "r²SCAN+rVV10": [0.0, 0.0, 0.0], "optB88-vdW": [0.0, 0.0, 0.0], "RPBE": [0.0, 0.0, 0.0], "range": [0.0, 0.0, 0.0], "range_without_RPBE": [0.0, 0.0, 0.0]}}}, "in_rev-vdW-DF2": {"apart": {"AlCl2F*": "Al to 2 Al; Cl to 1 Al; F to 1 Al", "AlClF*": "Al to 3 Al; F to 1 Al", "Cl*": "Cl to 2 Al"}, "along_the_path": {"before": {"eV_against_the_top_on_the_structures_mesh": -0.23, "parting_Al1–Cl2_Å": 2.35, "bonded": "Al to 2 Al; Cl to 1 Al; F to 1 Al"}, "top": {"eV_against_the_top_on_the_structures_mesh": 0.0, "parting_Al1–Cl2_Å": 3.27, "bonded": "Al to 2 Al; Cl to 1 Al; F to 1 Al"}, "after": {"eV_against_the_top_on_the_structures_mesh": -0.11, "parting_Al1–Cl2_Å": 4.56, "bonded": "Al to 4 Al; Cl to 1 Al; F to 1 Al"}}, "at_the_top": {"bonds_to_the_slab_Å": {"Al1–Al(s)": [2.52, 2.94], "Cl2–Al(s)": [2.22], "F4–Al(s)": [1.87]}, "own_bonds_Å": {"Al1–Cl3": 2.11, "Al1–F4": 1.84}, "bader_charge_e": -1.6, "bader_charges_e": {"Al1": 1.01, "Cl2": -0.84, "Cl3": -0.81, "F4": -0.97}, "work_function_eV": {"clean": 3.87, "with_it": 4.7}, "largest_move_of_a_slab_atom_Å": 0.44, "wavenumbers_cm-1": "73i 45 54 59 78 131 161 187 269 347 454 539", "structure_Å": "Al1 0.00 0.00 2.24; Cl2 -1.08 3.08 2.41; Cl3 0.03 -0.69 4.23; F4 1.61 0.84 1.94; Al(s) -1.07 0.27 -0.03; Al(s) 1.81 0.83 0.08; Al(s) -1.51 2.97 0.24"}}, "notes": ["No barrier was sought between the gas and its adsorbed state."], "run_times": ["a search for a fragment's poses with the learned potential PET-MAD (94 atoms): 438 s on 16 vCPUs (AMD EPYC).", "a search for a step's saddles with the learned potential PET-MAD (94 atoms): 1,064 s on 16 vCPUs (Intel Xeon).", "rev-vdW-DF2 search for a saddle and its ends in our DFT code, with the learned potential PET-MAD choosing the steps, 2 runs (94 atoms): 566 to 681 s each on 16 vCPUs (AMD EPYC, Intel Xeon).", "rev-vdW-DF2 relaxation of a slab in our DFT code (90 atoms): 31 s on 16 vCPUs (AMD EPYC).", "rev-vdW-DF2 single point on a slab in our DFT code, with a search for lower electronic states, 3 runs (90 to 94 atoms): 43 to 650 s each on 16 vCPUs (Intel Xeon).", "r²SCAN+rVV10 single point on a slab in our DFT code, with a search for lower electronic states, 2 runs (90 to 94 atoms): 135 to 273 s each on 16 vCPUs (AMD EPYC, Intel Xeon).", "optB88-vdW single point on a slab in our DFT code, with a search for lower electronic states, 2 runs (90 to 94 atoms): 32 to 52 s each on 16 vCPUs (AMD EPYC).", "RPBE single point on a slab in our DFT code, with a search for lower electronic states, 2 runs (90 to 94 atoms): 40 to 42 s each on 16 vCPUs (AMD EPYC).", "searches for saddles and their ends with a learned potential, and not DFT (94 atoms): 19 s on one shared H100.", "rev-vdW-DF2 force constants of an adsorbate by finite differences in our DFT code (94 atoms): 839 s on 16 vCPUs (Intel Xeon)."]}